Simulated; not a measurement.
{"formula": "LiTl3Pa2Se6", "space_group": "C2/m", "property": "band gap", "method": {"name": "HSE06, without phonons or spin–orbit coupling", "program": "dft", "known_error": "We have no test on such magnets, and in our tests on four magnetic dioxides of actinides HSE06 missed the measured gap by 0.3 eV on average."}, "notes": ["Whether the gap is direct is judged in the zone of the magnetic cell, which is twice as large as the crystal's primitive cell and folds its bands.", "Spin–orbit coupling, which is left out, may narrow this gap.", "In our tests on 202 insulators with thallium, it took 0.15 eV off the gap in the median, and up to 1.0.", "HSE06 with spin–orbit coupling isn't set up here for magnets.", "The remaining notes are on the crystal's structure and ground state.", "Few compounds of Pa have been made, so a missing competing phase is likelier than usual.", "A partly filled 5f shell has several states in r²SCAN, and a calculation can end in one that is up to 0.1 eV per atom above the lowest, with another gap and another ranking of the magnetic orders.", "r²SCAN puts the filled 5f levels of protactinium too high and the empty ones too low, so the real gap may be much wider than r²SCAN's.", "The ground state's band edges weren't searched for again with spin–orbit coupling, so its gap with that may be too wide. The ground state's two gaps alone don't show whether spin–orbit coupling has inverted the bands.", "r²SCAN+rVV10 can choose the wrong magnetic order, or give one to a crystal that really has none."], "caution": "The crystal's structure or ground state is in some doubt; see the notes after the results.", "structure": {"cell": {"a": 19.593, "b": 4.215, "c": 8.996, "beta": 111.03}, "sites": [["Li", "2a", 0, 0, 0], ["Tl", "2c", 0, 0, 0.5], ["Tl", "4i", 0.3442, 0, 0.1734], ["Pa", "4i", 0.34, 0, 0.685], ["Se", "4i", 0.1622, 0, 0.1024], ["Se", "4i", 0.1776, 0, 0.5513], ["Se", "4i", 0.4874, 0, 0.7721]], "relaxed_in": "r²SCAN+rVV10", "starting_structure": "a calculated one from the Alexandria database"}, "values": {"band_gap_eV": 1.99, "gap_type": "indirect", "least_direct_gap_eV": 2.14, "band_gap_with_spin_orbit_eV": null}, "ground_state": {"method": "r²SCAN+rVV10", "program": "dft", "energy_above_hull_meV_per_atom": 42, "band_gap_eV": 0.5, "band_gap_with_spin_orbit_eV": 0.32, "magnetic_order": "antiferromagnetic"}, "notes_on_the_results": {"notes": ["The remaining notes are on the crystal's structure and ground state.", "The ground state's moments on protactinium are the spins alone, without the orbital moments that spin–orbit coupling brings. The real moments on protactinium, and their order, may be quite different, or they may vanish.", "Against the structure on which the magnetic orders were first compared, the lowest one's relaxation strains the crystal by up to 2.8% and shifts atoms by up to 0.05 Å."]}, "run_times": {"this_property": ["HSE06 single point with band energies, 2 runs (24 atoms, 12 k-points, bands at 6 k-points, spin-polarised): 19 to 47 min each on 32 vCPUs (Intel Xeon).", "PBEsol+U single point, 2 runs (24 atoms, 6 k-points, spin-polarised): 28 s to 11 min each on 4 vCPUs (Intel Xeon).", "PBEsol+U search for the lowest filling of the orbitals (24 atoms, 6 k-points, spin-polarised, light settings): 8.7 min on 4 vCPUs (Intel Xeon).", "Together these used 37 vCPU-hours."]}}